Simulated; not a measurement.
{"formula": "RbCu2VS4", "space_group": "Ama2", "property": "Raman spectrum", "method": {"name": "harmonic modes at Γ, from force constants, Born charges and Raman tensors by perturbation theory in r²SCAN, with Placzek's formula for a powder's areas at 532 nm and 300 K, off resonance", "program": "The DFT code, with our own scripts for the modes, their symmetries and their areas", "known_error": "In our tests on 40 insulators, half of 110 measured Raman lines were met within 1.4%, and nine in ten within 7%; the line of largest area was the one that is measured strongest in 8 of 10 crystals (whose spectra we took from memory), and no efficiency was set against a measured one."}, "notes": ["Strongest means of largest area. Widths aren't calculated, and a narrow line may stand taller.", "Only a few kinds of bond are examined in naming a mode's motion, so it may also stretch others.", "Copper's filled 3d levels lie too high in r²SCAN, which often makes the gap far too narrow, so the electrons' response may be several times too large.", "Stability away from Γ wasn't calculated.", "The remaining notes are on the crystal's structure and ground state.", "r²SCAN puts Cu's and Ag's filled d levels too high, so such a compound's gap is typically 0.6 to 1.1 eV too narrow, and can close."], "caution": "Some of these results are doubtful; see the notes after them.", "values": {"lines_allowed_by_symmetry": 45, "strongest_line_cm-1": 401, "strongest_line_percent_of_area": 35, "strongest_line_efficiency_1e-9_per_cm_per_sr": 1800, "total_efficiency_1e-9_per_cm_per_sr": 5100, "lines": [{"frequency_cm-1": 49, "symmetry": "A2", "area_percent_of_strongest": null, "kinetic_energy_and_motion": "Rb 87%"}, {"frequency_cm-1": 52, "symmetry": "B1", "area_percent_of_strongest": "<1", "kinetic_energy_and_motion": "S 39%, Rb 33%, Cu 24%"}, {"frequency_cm-1": 53, "symmetry": "B1", "area_percent_of_strongest": "<1", "kinetic_energy_and_motion": "Rb 45%, Cu 33%, S 21%"}, {"frequency_cm-1": 54, "symmetry": "A1", "area_percent_of_strongest": 1, "kinetic_energy_and_motion": "Rb 90%"}, {"frequency_cm-1": 56, "symmetry": "B2", "area_percent_of_strongest": "<1", "kinetic_energy_and_motion": "Rb 94%"}, {"frequency_cm-1": 68, "symmetry": "A1", "area_percent_of_strongest": 1, "kinetic_energy_and_motion": "Rb 72%, Cu 18%"}, {"frequency_cm-1": 70, "symmetry": "B2", "area_percent_of_strongest": 5, "kinetic_energy_and_motion": "S 45%, Cu 33%, V 20%"}, {"frequency_cm-1": 74, "symmetry": "B2", "area_percent_of_strongest": 2, "kinetic_energy_and_motion": "Rb 80%"}, {"frequency_cm-1": 74, "symmetry": "A2", "area_percent_of_strongest": 11, "kinetic_energy_and_motion": "S 44%, Cu 38%"}, {"frequency_cm-1": 91, "symmetry": "A1", "area_percent_of_strongest": 15, "kinetic_energy_and_motion": "Cu 63%, S 20%"}, {"frequency_cm-1": 93, "symmetry": "A2", "area_percent_of_strongest": 2, "kinetic_energy_and_motion": "Cu 70%, S 28%"}, {"frequency_cm-1": 98, "symmetry": "B2", "area_percent_of_strongest": "<1", "kinetic_energy_and_motion": "Cu 78%, S 20%"}, {"frequency_cm-1": 100, "symmetry": "A2", "area_percent_of_strongest": 3, "kinetic_energy_and_motion": "S 56%, Cu 39%"}, {"frequency_cm-1": 101, "symmetry": "B1", "area_percent_of_strongest": "<1", "kinetic_energy_and_motion": "Cu 61%, S 36%"}, {"frequency_cm-1": 117, "symmetry": "A1", "area_percent_of_strongest": 11, "kinetic_energy_and_motion": "Cu 54%, S 32%"}, {"frequency_cm-1": 143, "symmetry": "B1", "area_percent_of_strongest": 2, "kinetic_energy_and_motion": "S 57%, Cu 41%"}, {"frequency_cm-1": 155, "symmetry": "B2", "area_percent_of_strongest": 3, "kinetic_energy_and_motion": "Cu 85%"}, {"frequency_cm-1": 179, "symmetry": "A1", "area_percent_of_strongest": 12, "kinetic_energy_and_motion": "Cu 38%, V 34%, S 28%"}, {"frequency_cm-1": 181, "symmetry": "A2", "area_percent_of_strongest": 2, "kinetic_energy_and_motion": "S 62%, V 31%"}, {"frequency_cm-1": 194, "symmetry": "B1", "area_percent_of_strongest": 6, "kinetic_energy_and_motion": "S 39%, Cu 37%, V 24%"}, {"frequency_cm-1": 198, "symmetry": "B2", "area_percent_of_strongest": 6, "kinetic_energy_and_motion": "Cu 59%, S 26%, V 15%"}, {"frequency_cm-1": 205, "symmetry": "B2", "area_percent_of_strongest": 2, "kinetic_energy_and_motion": "Cu 46%, S 38%, V 16%"}, {"frequency_cm-1": 206, "symmetry": "A1", "area_percent_of_strongest": 5, "kinetic_energy_and_motion": "Cu 51%, S 33%, V 16%"}, {"frequency_cm-1": 217, "symmetry": "B1", "area_percent_of_strongest": 2, "kinetic_energy_and_motion": "S 64%, Cu 34%; stretches Cu–S"}, {"frequency_cm-1": 219, "symmetry": "A2", "area_percent_of_strongest": 11, "kinetic_energy_and_motion": "S 75%, Cu 21%; stretches Cu–S"}, {"frequency_cm-1": 237, "symmetry": "A1", "area_percent_of_strongest": 13, "kinetic_energy_and_motion": "S 83%"}, {"frequency_cm-1": 241, "symmetry": "B2", "area_percent_of_strongest": 3, "kinetic_energy_and_motion": "S 73%, Cu 17%; stretches Cu–S"}, {"frequency_cm-1": 260, "symmetry": "A1", "area_percent_of_strongest": 14, "kinetic_energy_and_motion": "S 83%, Cu 16%; stretches Cu–S"}, {"frequency_cm-1": 260, "symmetry": "B2", "area_percent_of_strongest": "<1", "kinetic_energy_and_motion": "S 81%, Cu 16%; stretches Cu–S"}, {"frequency_cm-1": 265, "symmetry": "B1", "area_percent_of_strongest": "<1", "kinetic_energy_and_motion": "S 80%, Cu 20%; stretches Cu–S"}, {"frequency_cm-1": 270, "symmetry": "A2", "area_percent_of_strongest": 1, "kinetic_energy_and_motion": "S 82%, Cu 18%; stretches Cu–S"}, {"frequency_cm-1": 291, "symmetry": "B1", "area_percent_of_strongest": 2, "kinetic_energy_and_motion": "S 81%, Cu 16%; stretches Cu–S"}, {"frequency_cm-1": 296, "symmetry": "A1", "area_percent_of_strongest": 5, "kinetic_energy_and_motion": "S 83%; stretches Cu–S"}, {"frequency_cm-1": 301, "symmetry": "B2", "area_percent_of_strongest": "<1", "kinetic_energy_and_motion": "S 91%; stretches Cu–S"}, {"frequency_cm-1": 304, "symmetry": "B2", "area_percent_of_strongest": "<1", "kinetic_energy_and_motion": "S 86%; stretches Cu–S"}, {"frequency_cm-1": 310, "symmetry": "A2", "area_percent_of_strongest": 13, "kinetic_energy_and_motion": "S 97%; stretches Cu–S"}, {"frequency_cm-1": 313, "symmetry": "A1", "area_percent_of_strongest": 24, "kinetic_energy_and_motion": "S 99%; stretches Cu–S"}, {"frequency_cm-1": 401, "symmetry": "A1", "area_percent_of_strongest": 100, "kinetic_energy_and_motion": "S 97%; stretches V–S"}, {"frequency_cm-1": 402, "symmetry": "B2", "area_percent_of_strongest": "<1", "kinetic_energy_and_motion": "S 96%; stretches V–S"}, {"frequency_cm-1": 451, "symmetry": "A1", "area_percent_of_strongest": 4, "kinetic_energy_and_motion": "S 49%, V 49%; stretches V–S"}, {"frequency_cm-1": 453, "symmetry": "B2", "area_percent_of_strongest": 1, "kinetic_energy_and_motion": "S 51%, V 48%; stretches V–S"}, {"frequency_cm-1": 461, "symmetry": "B1", "area_percent_of_strongest": "<1", "kinetic_energy_and_motion": "S 49%, V 49%; stretches V–S"}, {"frequency_cm-1": 462, "symmetry": "A2", "area_percent_of_strongest": "<1", "kinetic_energy_and_motion": "V 50%, S 49%; stretches V–S"}, {"frequency_cm-1": 483, "symmetry": "A1", "area_percent_of_strongest": 2, "kinetic_energy_and_motion": "V 51%, S 48%; stretches V–S"}, {"frequency_cm-1": 484, "symmetry": "B2", "area_percent_of_strongest": 1, "kinetic_energy_and_motion": "V 53%, S 46%; stretches V–S"}], "optical_modes_by_where_symmetry_allows_them": {"Raman": "9A2", "Raman and infrared": "13A1 + 9B1 + 14B2"}, "mean_electronic_permittivity": 5.4}, "structure": {"cell": {"a": 7.404, "b": 18.397, "c": 5.391}, "sites": [["Rb", "4b", 0.25, 0.1826, 0], ["Cu", "4a", 0, 0, 0.2629], ["Cu", "4b", 0.25, 0.396, 0.2464], ["V", "4b", 0.25, 0.3934, 0.7468], ["S", "4b", 0.25, 0.2991, 0.5096], ["S", "4b", 0.25, 0.4927, 0.5137], ["S", "8c", 0.0095, 0.3942, 0.9814]], "relaxed_in": "r²SCAN", "starting_structure": "a measured one from the Crystallography Open Database"}, "ground_state": {"method": "r²SCAN", "program": "dft", "energy_above_hull_meV_per_atom": 0, "magnetic_order": "none"}, "notes_on_the_results": {"notes": ["Its lines under 50 cm⁻¹ aren't counted among the strongest, in the shares or in the efficiencies. They lie close to the laser's own line, and their areas go nearly as the inverse square of an unsure frequency. As calculated, and in percent of the strongest line above 50 cm⁻¹, the area is under 1 at 49 cm⁻¹.", "In the vibration at 401 cm⁻¹, with the largest move of an atom taken as 0.1 Å, the first-order changes of length include +0.04 to +0.12 Å for V–S (2.15 to 2.22 Å long, and changing most at 2.22), +0.02 to +0.03 Å for Cu–S (2.28 to 2.29 Å long) and −0.09 to 0.00 Å for Rb–S (3.40 to 3.72 Å long, and changing most at 3.49).", "For the three strongest lines above 50 cm⁻¹, the sites with at least 15% of the kinetic energy are: S2 (46%) and S3 (40%) in the A1 line at 401 cm⁻¹; S3 (48%) and S2 (45%) in the A1 line at 313 cm⁻¹; Cu2 (63%) in the A1 line at 91 cm⁻¹. An element's sites are numbered in the structure's order.", "With a least direct gap of only 1.39 eV in r²SCAN, the Raman strengths are rough, and in our test a gap of 1.2 eV gave ZnO the wrong strongest line. They grow fast as a gap narrows, so any error in the gap shows in them, and a laser of 2.33 eV that is near the real gap, or above it, gives other strengths, by resonance.", "Polar modes are given at their transverse frequencies, with only the Raman area that is scattered within about 15 cm⁻¹ of those. Their longitudinal and oblique waves scatter at other frequencies, up to 496 cm⁻¹, and are left out of the lines, the total and the shares."]}, "run_times": {"this_property": ["r²SCAN DFPT Γ-point phonons, permittivity and Born charges with their ground state (16 atoms, 72 k-points, further k-points of its own for the field's response): 4.0 min on 4 vCPUs (AMD EPYC 9R45).", "r²SCAN DFPT Raman tensors and χ⁽²⁾ with their ground state (16 atoms, 75 k-points, 180-point k-mesh for the density and further k-points of its own for the field's response): 4.5 min on 16 vCPUs (Intel Xeon).", "Together these used 88 vCPU-minutes."]}}